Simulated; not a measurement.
{"formula": "CdGeAsP", "space_group": "I2_12_12_1", "property": "orbital make-up of the electronic states", "method": {"name": "r²SCAN, with Löwdin's projections of the states", "program": "our DFT code", "known_error": "In our tests on 61 crystals, our DFT code and VASP agreed within 0.05 eV on a centre and 1 point on a share nine times in ten, but another choice of orbitals often changes a share by 10 to 60% of itself, and typically moves a centre by 0.1 eV, or by 0.3 for an early metal's d and 0.7 for a metal's p."}, "notes": ["Our DFT code projects the states on free atoms' orbitals, made orthogonal by Löwdin's method, and our own script averages over energy, so counts and shares are approximate.", "A shell's centre is the mean energy of the middle 80% of its filled states, over all its element's atoms, and its marks are the means around their 10% and 90% points. Its count includes its share of the bonds, so a formally empty shell has one too.", "In our tests against measurement (in arXiv:1505.05245 and arXiv:2007.11150), r²SCAN put the d states of Zn and Cd 1.6 to 3.2 eV too high.", "Energies are from the valence-band top, and states are counted down to −17 eV. A shell may have gaps between its marks, so its centre is a mean and needn't be a level. Weight in a distant band can pull a mark far out, and the centre too.", "The shares of the highest filled and the lowest empty state are means over any states that are degenerate with them. Those within 0.3 eV can differ, since a flatter band nearby can outweigh that state."], "caution": "Some of these results are doubtful; see the notes after them.", "values": {"filled_shells": {"Cd 4d": {"electrons_per_atom": 10.0, "centre_eV": -8.55, "lower_mark_eV": -8.9, "upper_mark_eV": -8.1}, "Ge 4s": {"electrons_per_atom": 1.3, "centre_eV": -9.76, "lower_mark_eV": -12.9, "upper_mark_eV": -5.7}, "Ge 4p": {"electrons_per_atom": 2.4, "centre_eV": null, "lower_mark_eV": null, "upper_mark_eV": -2.0}, "As 4s": {"electrons_per_atom": 1.7, "centre_eV": -10.8, "lower_mark_eV": -12.8, "upper_mark_eV": -5.0}, "As 4p": {"electrons_per_atom": 3.9, "centre_eV": -2.67, "lower_mark_eV": -6.7, "upper_mark_eV": -0.7}, "P 3p": {"electrons_per_atom": 4.0, "centre_eV": -2.95, "lower_mark_eV": -7.0, "upper_mark_eV": -0.8}}, "shares_within_0.3_eV_of_the_valence_band_top_percent": {"As 4p": 45, "P 3p": 43, "Ge 4p": 3, "Cd 4d": 3, "the rest": 5}, "shares_within_0.3_eV_of_the_conduction_band_bottom_percent": {"Ge 4s": 22, "As 4s": 12, "As 4p": 12, "P 3p": 11, "Ge 4p": 1, "the rest": 43}, "shares_of_the_highest_filled_state_percent": {"P 3p": 48, "As 4p": 43, "Cd 4d": 3, "Ge 4p": 2, "the rest": 4}, "shares_of_the_lowest_empty_state_percent": {"Ge 4s": 25, "As 4s": 15, "As 4p": 7, "P 3p": 4, "the rest": 49}}, "structure": {"cell": {"a": 5.822, "b": 5.905, "c": 11.08}, "sites": [["Cd", "4c", 0, 0.25, 0.1162], ["Ge", "4c", 0, 0.25, 0.622], ["As", "4a", 0.2748, 0, 0.25], ["P", "4b", 0.25, 0.5369, 0]], "relaxed_in": "r²SCAN", "starting_structure": "a calculated one from the Materials Project"}, "ground_state": {"method": "r²SCAN", "program": "our DFT code", "energy_above_hull_meV_per_atom": 6, "magnetic_order": "none"}, "notes_on_the_results": {"notes": ["Part of Ge 4p lies far down, among the s bands, which pull its lower mark down to −11.3 eV, and can pull its centre too, which comes out at −5.10 eV, so neither is given as a value.", "At the conduction-band bottom the band is so light that few k-points lie near it, so the shares within 0.3 eV of it may be off by 10 points.", "The rest of the states lies in shells that aren't named, such as most elements' outer s, or in no orbital, as between the atoms. At the conduction-band bottom it is so large that the named shells are a poor description. Most metals' empty p shells aren't projected on, so their neighbours' counts and shares take in part of that weight.", "The remaining notes are on the crystal's structure and ground state.", "At its size, the gap in r²SCAN is typically 20 to 40% too narrow, by our tests, and can be under half the real one."]}, "run_times": {"this_property": ["Our DFT code, r²SCAN single point with density of states (8 atoms, 6×6×6 k-mesh, 11×11×11 k-mesh for the density of states): 20 s on 16 vCPUs (AMD EPYC)."]}}